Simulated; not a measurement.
{"series": "Exchange of hydroxide, oxide or water for HF, to give Ru(VI) with n × fluoride, at a net charge of 0", "what_changes": "the number of ligands, n", "about": "These values are gathered from the members' own records, and the series may have further members that aren't given here. A pair of members is compared in the methods that have both. The methods disagree on it if two put it in opposite orders, each by more than any stated margin, and it's otherwise too close to tell if one is within that margin. Signs are counted likewise. A percentage is null where the mean size is within the margin. Agreement between methods doesn't show that they're right.", "quantities": [{"quantity": "log₁₀ K of exchange, with 12 outer waters", "methods_and_checks": ["Single points in def2-TZVPD and SMD water, with any CCSD(T) in a local approximation (DLPNO) and near its basis limit, on B3LYP-D4's structures and vibrations of the lowest forms that a learned potential proposed, at 25 °C. Any CCSD(T) has ωB97M-V's outer waters. All methods share their arrangements, which scatter by about 6 kJ/mol a solute, so small differences between members may be chance. We found too few measured constants of this sort to check it. As a rough guide, this is the check of our binding constants. Against 553 binding constants that were measured, or follow from measured constants, ωB97M-V's values with 12 outer waters were 2.5 powers of ten off on average (50% of their mean size), with a mean error of +1.8."], "members": [{"member": "n = 1", "note": "[RuO(OH)₄] + HF ⇌ [RuO₂F(OH)(H₂O)] + H₂O. Its record lists a doubt.", "ωB97M-V": -0.1, "PBE0-D3(BJ)": 1.6, "r²SCAN-D4": -0.3}, {"member": "n = 2", "note": "[RuO₂F(OH)(H₂O)] + HF ⇌ [RuO₂F₂(H₂O)₂].", "ωB97M-V": -0.7, "PBE0-D3(BJ)": -4.0, "r²SCAN-D4": -1.6}, {"member": "n = 3", "note": "[RuO₂F₂(H₂O)₂] + HF ⇌ [RuOF₃(OH)(H₂O)] + H₂O. For a cluster of [RuOF₃(OH)(H₂O)]: Its closed shell is unstable: letting the spins polarise lowers PBE0's energy by 0.02 eV in a small basis, but the energies are the closed shell's. Its record lists a doubt.", "ωB97M-V": -12.0, "PBE0-D3(BJ)": -14.4, "r²SCAN-D4": -14.1}, {"member": "n = 4", "note": "[RuOF₃(OH)(H₂O)] + HF ⇌ [RuOF₄(H₂O)] + H₂O. For a cluster of [RuOF₃(OH)(H₂O)]: Its closed shell is unstable: letting the spins polarise lowers PBE0's energy by 0.02 eV in a small basis, but the energies are the closed shell's. Its record lists a doubt.", "ωB97M-V": -10.3, "PBE0-D3(BJ)": -7.0, "r²SCAN-D4": -5.9}], "agreement": {"margin": 0.5, "all methods": {"on_each_member's_sign": {"agree": 3, "disagree": 0, "too_close_to_tell": 1}, "on_each_pair's_order": {"agree": 6, "disagree": 0}}, "PBE0-D3(BJ) against ωB97M-V": {"on_each_member's_sign": {"agree": 3, "disagree": 0, "too_close_to_tell": 1}, "on_each_pair's_order": {"agree": 6, "disagree": 0}, "mean_difference": -0.175, "mean_absolute_difference_as_percent_of_the_mean_size": 46.3, "mean_absolute_difference_in_changes_between_members_as_percent_of_their_mean_size": 52.8}, "r²SCAN-D4 against ωB97M-V": {"on_each_member's_sign": {"agree": 3, "disagree": 0, "too_close_to_tell": 1}, "on_each_pair's_order": {"agree": 6, "disagree": 0}, "mean_difference": 0.3, "mean_absolute_difference_as_percent_of_the_mean_size": 32.9, "mean_absolute_difference_in_changes_between_members_as_percent_of_their_mean_size": 44.6}}}, {"quantity": "log₁₀ K of exchange, with no outer waters", "methods_and_checks": ["Single points in def2-TZVPD and SMD water, with any CCSD(T) in a local approximation (DLPNO) and near its basis limit, on B3LYP-D4's structures and vibrations of the lowest forms that a learned potential proposed, at 25 °C. Each species' form was chosen by ωB97M-V, allowing for outer waters, and so needn't be its lowest without them, or in another method. We found too few measured constants of this sort to check it. As a rough guide, this is the check of our binding constants. Against 553 binding constants that were measured, or follow from measured constants, ωB97M-V's values with no outer waters were 9.3 powers of ten off on average (185% of their mean size), with a mean error of +9.3."], "members": [{"member": "n = 1", "note": "[RuO(OH)₄] + HF ⇌ [RuO₂F(OH)(H₂O)] + H₂O. Its record lists a doubt.", "ωB97M-V": -1.4, "PBE0-D3(BJ)": -1.2, "r²SCAN-D4": -1.6, "LC-ωPBE-D3(BJ)": 0.7}, {"member": "n = 2", "note": "[RuO₂F(OH)(H₂O)] + HF ⇌ [RuO₂F₂(H₂O)] + H₂O.", "ωB97M-V": -0.5, "PBE0-D3(BJ)": -0.9, "r²SCAN-D4": -0.2, "LC-ωPBE-D3(BJ)": 0.1}, {"member": "n = 3", "note": "[RuO₂F₂(H₂O)] + HF ⇌ [RuOF₃(OH)(H₂O)]. Its record lists a doubt.", "ωB97M-V": -6.0, "PBE0-D3(BJ)": -9.2, "r²SCAN-D4": -5.7, "LC-ωPBE-D3(BJ)": -8.5}, {"member": "n = 4", "note": "[RuOF₃(OH)(H₂O)] + HF ⇌ [RuOF₄(H₂O)] + H₂O. Its record lists a doubt.", "ωB97M-V": -6.9, "PBE0-D3(BJ)": -4.5, "r²SCAN-D4": -2.2, "LC-ωPBE-D3(BJ)": -3.9}, {"member": "n = 5", "note": "[RuOF₄(H₂O)] + HF ⇌ [RuOF₄(HF)] + H₂O. Its record lists a doubt.", "ωB97M-V": -9.0, "PBE0-D3(BJ)": -9.1, "r²SCAN-D4": -8.9, "LC-ωPBE-D3(BJ)": -9.3}, {"member": "n = 6", "note": "[RuOF₄(HF)] + HF ⇌ [RuF₆(H₂O)].", "ωB97M-V": -27.2, "PBE0-D3(BJ)": -26.0, "r²SCAN-D4": -18.8, "LC-ωPBE-D3(BJ)": -28.0}], "agreement": {"margin": 0.5, "all methods": {"on_each_member's_sign": {"agree": 4, "disagree": 1, "too_close_to_tell": 1}, "on_each_pair's_order": {"agree": 12, "disagree": 2, "too_close_to_tell": 1}}, "PBE0-D3(BJ) against ωB97M-V": {"on_each_member's_sign": {"agree": 5, "disagree": 0, "too_close_to_tell": 1}, "on_each_pair's_order": {"agree": 12, "disagree": 1, "too_close_to_tell": 2}, "mean_difference": 0.0167, "mean_absolute_difference_as_percent_of_the_mean_size": 14.7, "mean_absolute_difference_in_changes_between_members_as_percent_of_their_mean_size": 21.1}, "r²SCAN-D4 against ωB97M-V": {"on_each_member's_sign": {"agree": 5, "disagree": 0, "too_close_to_tell": 1}, "on_each_pair's_order": {"agree": 14, "disagree": 1}, "mean_difference": 2.27, "mean_absolute_difference_as_percent_of_the_mean_size": 27.5, "mean_absolute_difference_in_changes_between_members_as_percent_of_their_mean_size": 36.1}, "LC-ωPBE-D3(BJ) against ωB97M-V": {"on_each_member's_sign": {"agree": 4, "disagree": 1, "too_close_to_tell": 1}, "on_each_pair's_order": {"agree": 13, "disagree": 2}, "mean_difference": 0.35, "mean_absolute_difference_as_percent_of_the_mean_size": 18.2, "mean_absolute_difference_in_changes_between_members_as_percent_of_their_mean_size": 23.6}}}, {"quantity": "the product's shortest bond from the centre to that ligand, in Å", "methods_and_checks": ["B3LYP-D4 in C-PCM water, with no outer waters. Each species' form was chosen by ωB97M-V, allowing for outer waters, and so needn't be its lowest without them, or in another method."], "members": [{"member": "n = 1", "note": "In [RuO₂F(OH)(H₂O)].", "B3LYP-D4": 1.933}, {"member": "n = 2", "note": "In [RuO₂F₂(H₂O)].", "B3LYP-D4": 1.877}, {"member": "n = 3", "note": "In [RuOF₃(OH)(H₂O)].", "B3LYP-D4": 1.892}, {"member": "n = 4", "note": "In [RuOF₄(H₂O)].", "B3LYP-D4": 1.848}, {"member": "n = 5", "note": "In [RuOF₄(HF)].", "B3LYP-D4": 1.834}, {"member": "n = 6", "note": "In [RuF₆(H₂O)].", "B3LYP-D4": 1.855}]}]}